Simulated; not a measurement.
{"formula": "Li3SbO4", "space_group": "P2/c", "property": "doping limits", "method": {"name": "r²SCAN supercells of the charged native defects, at one k-point, corrected for their size, and set against HSE06's band edges", "program": "VASP 6.6.1, with our DFT code for the band edges and the permittivity, and pydefect 0.10.1 for the correction", "known_error": "Where two crystals' limits differed by 0.75 eV or more, the one with the lower value had reached the higher measured carrier density in 26 of 26 p-type pairs, mostly against three oxides, and 36 of 47 n-type ones, and in wide gaps the limits can be too hopeful by 0.7 eV or more."}, "notes": ["The limits are from vacancies of Li, Sb and O; interstitial Li, Sb and O; the antisites O on Li, O on Sb, Li on O, Sb on O, Sb on Li and Li on Sb. Net charges are in brackets, with any spin. With its electrons paired, each is taken at its usual charges, or, if it has none, at growing charges of both signs, up to one that is too great for it, and beyond 4 only as far as its ions' full charges lead. Unpaired electrons are tried where one of those states has a level for them. A listed state needn't be the defect's stable one anywhere in the gap, and at a high charge may include carriers that the host traps beside it. The supercell has 96 atoms, and its images lie 9.9 Å apart. There, at one mean-value k-point, away from Γ, VASP relaxed 127 defect structures with PBEsol, and then, with r²SCAN, each defect's best at each charge that it held. A relaxation stops, often at its first step in the second functional, once it is predicted to gain under 4 meV more in the first or 8 meV in the second, and that gain is counted. One that runs out of steps may have up to 50 meV left. The size correction (after Kumagai and Oba) uses a static permittivity of 11.6 to 14.1 by axis.", "A limit is the Fermi level at which the first of these native defects costs nothing, and says nothing of whether a dopant dissolves or is shallow.", "The remaining notes are on the crystal's structure and ground state.", "The gap in r²SCAN is typically 20 to 30% too narrow, by our tests."], "caution": "Some of these results are doubtful; see the notes after them.", "structure": {"cell": {"a": 5.113, "b": 6.079, "c": 5.113, "beta": 108.54}, "sites": [["Li", "2e", 0, 0.0709, 0.25], ["Li", "2e", 0, 0.6469, 0.25], ["Li", "2f", 0.5, 0.8891, 0.25], ["Sb", "2f", 0.5, 0.3555, 0.25], ["O", "4g", 0.255, 0.1386, 0.0227], ["O", "4g", 0.2762, 0.3977, 0.5061]], "relaxed_in": "r²SCAN", "starting_structure": "a measured one from the Crystallography Open Database"}, "values": {"host_band_gap_eV": 5.15, "p_type_limit_above_valence_band_eV": null, "n_type_limit_below_conduction_band_eV": 0.51, "growth_for_these_limits": "the best for each doping"}, "ground_state": {"method": "r²SCAN", "program": "our DFT code", "energy_above_hull_meV_per_atom": 0, "magnetic_order": "none"}, "notes_on_the_results": {"notes": ["Aligned by the mean electrostatic potential, HSE06's valence-band top lies 0.82 eV below r²SCAN's, and its conduction-band bottom 0.29 eV above r²SCAN's, whose gap is 4.03 eV with the supercell's settings. These values leave out spin–orbit coupling, which hardly changes the ground state's gap. The chemical potentials are bounded by the crystal's competing phases, calculated in our DFT code with r²SCAN at 0 K, and by O₂ at 1000 K and 1 bar, with free energies from CODATA and the NIST-JANAF tables. Any lower form of its own formula is ignored.", "p-type limit: not settled, since the whole cell rearranged around one form of Li on O (3+), which might pin first. The structures that did settle put it at 1.45 eV or more, counted from the valence-band top into the gap. With the Fermi level at that value, interstitial Li (+) and Sb on Li (4+) cost nothing. This is with chemical potentials, counted from the elements at 0 K, of −2.81 eV for Li, −3.36 eV for Sb and −1.10 eV for O, in equilibrium with O₂ gas at 1000 K and 1 bar.", "In that growth, with the Fermi level at the valence-band top, the formation energies, in the order in which the donors would pin it, are −1.45 eV for interstitial Li (+), −5.82 eV for Sb on Li (4+), −2.15 eV for the O vacancy (2+), −3.14 eV for Sb on Li (3+, spin 1/2), −4.86 eV for interstitial Sb (5+), −2.89 eV for Li on O (3+), −3.53 eV for Sb on O (5+), −2.55 eV for interstitial Sb (4+, spin 1/2), −1.06 eV for Sb on Li (2+), −0.86 eV for Li on O (2+, spin 1/2), −1.60 eV for Sb on O (4+, spin 1/2), −0.86 eV for interstitial Sb (3+), 0.15 eV for the O vacancy (+, spin 1/2), 0.50 eV for Sb on O (3+), 2.32 eV for O on Li (3+), 2.42 eV for O on Li (2+, spin 1/2), 1.28 eV for Li on O (+), 4.01 eV for Sb on O (2+, spin 1/2), 3.10 eV for O on Li (+), 7.20 eV for O on Sb (+, spin 1) and 7.54 eV for Sb on O (+, spin 1). For Sb on O (7+) there is only a rough estimate from PBEsol, by which it would pin the Fermi level later. Interstitial Li (+) has 4 O at 1.87 to 1.91 Å and 4 Li at 2.14 to 2.25 Å.", "n-type limit: 0.51 eV, counted from the conduction-band bottom into the gap. With the Fermi level there, the Li vacancy (−) and Li on Sb (4−) cost nothing. This is in the growth that favours n-type doping most, with chemical potentials, counted from the elements at 0 K, of −1.82 eV for Li, 0.00 eV for Sb and −2.68 eV for O, in equilibrium with elemental Sb.", "In that growth, with the Fermi level at the conduction-band bottom, the formation energies, in the order in which the acceptors would pin it, are −0.51 eV for the Li vacancy (−), −2.06 eV for Li on Sb (4−), −0.44 eV for Li on Sb (3−, spin 1/2), −0.09 eV for the Sb vacancy (5−), 0.78 eV for the Sb vacancy (4−, spin 1/2), 3.02 eV for O on Sb (5−), 2.47 eV for O on Li (4−, spin 1/2), 2.04 eV for Li on O (3−), 2.63 eV for O on Li (3−), 3.69 eV for O on Sb (4−, spin 1/2), 2.56 eV for Li on O (2−, spin 1/2), 2.80 eV for interstitial O (2−), 4.99 eV for O on Sb (3−), 3.34 eV for O on Li (2−, spin 1/2), 5.23 eV for Sb on O (3−), 2.35 eV for Li on O (−), 5.69 eV for Sb on O (2−, spin 1/2), 6.67 eV for O on Sb (2−, spin 1/2), 3.88 eV for interstitial O (−, spin 1/2), 4.27 eV for O on Li (−), 5.43 eV for Sb on O (−) and 9.90 eV for O on Sb (−). Where a defect costs more at a greater charge, by these energies it never takes that charge with the Fermi level in the gap. Around the Li vacancy (−), its 6 nearest O (at first 2.07 to 2.24 Å away) move about 0.1 Å outwards.", "HSE06 often falls short in a gap this wide. DD-RSH-CAM, a hybrid whose exact exchange follows the crystal's screening in r²SCAN, puts the band edges 7.1 eV apart, by our DFT code and without spin–orbit coupling. In oxides that is often 0.5 eV or more too wide. With its edges in place of HSE06's, the same defects would give an n-type limit of 1.08 eV. In our tests on four oxides and nitrides, published n-type limits lay within about 0.2 eV of DD-RSH-CAM's, and three p-type ones between the two hybrids'.", "O on Sb (3+) and O on Sb (2+) are left out, since each doesn't hold that charge here, and takes electrons from the valence band or from distant atoms. O on Sb (7−) and O on Sb (6−) are left out, since each doesn't hold that charge here, and gives electrons to the conduction band or to distant atoms. Whether a defect holds a charge was tested only in PBEsol or r²SCAN, so a state that is left out might be held with the Fermi level between r²SCAN's band edge and HSE06's."]}, "run_times": {"this_property": ["Our DFT code, r²SCAN single point (16 atoms, 60 k-points): 8 s on 4 vCPUs (Intel Xeon 6975P-C).", "Our DFT code, HSE06 single point with band energies (16 atoms, 45 k-points, bands at 2 k-points): 59 s on 16 vCPUs (Intel Xeon).", "Our DFT code, r²SCAN single point with band energies (16 atoms, 126 k-points, bands at 4 k-points): 13 s on 4 vCPUs (Intel Xeon 6975P-C).", "Our DFT code, r²SCAN DFPT Γ-point phonons, permittivity and Born charges with their ground state (16 atoms, 60 k-points, further k-points of its own for the field's response): 26 s on 16 vCPUs (AMD EPYC).", "pydefect, finite-size charge corrections, 174 runs: 2 to 4 s each on 4 vCPUs (AMD EPYC), summing to 7.9 min.", "Our DFT code, r²SCAN DFPT permittivity and Born charges with their ground state (16 atoms, 60 k-points, further k-points of its own for the field's response): 11 s on 16 vCPUs (AMD EPYC).", "Our DFT code, RPA@r²SCAN dielectric matrix at one q-point with its ground state (16 atoms, 4 k-points, 628 empty bands, 150 eV screening cutoff): 11 s on 16 vCPUs (AMD EPYC).", "Our DFT code, DD-RSH-CAM single point (16 atoms, 45 k-points): 21 s on 16 vCPUs (AMD EPYC).", "Our DFT code, DD-RSH-CAM's screened stand-in single point with band energies (16 atoms, 45 k-points, bands at 2 k-points): 94 s on 16 vCPUs (Intel Xeon).", "Its runs, timed or not, include those on the perfect crystal, and any on an element, but not those behind its hull of competing phases."]}}